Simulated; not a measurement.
{"formula": "C2H3ClCuN", "space_group": "Pnma", "property": "surface energy and band edges", "of": {"face": "(0 0 1)", "termination": "2 H, with C at 0.59 Å beneath it as cut"}, "method": {"name": "r²SCAN+rVV10 on a slab, with HSE06 for the band edges that are marked so", "program": "dft", "known_error": "In our tests on ten faces, ionisation energies were on average 0.4 eV off in HSE06 and 0.8 in r²SCAN, and up to 1.1 and 1.7 too low (MgO), and seven faces' affinities 0.3 and 0.4 eV off on average, and up to 0.9 and 1.2; the surface energy is untested."}, "notes": ["Layers, chains or molecules can stay where the learned potential left them, with forces under the limit, so the outer atoms' moves are unsure.", "The cut breaks no bond between nearest neighbours.", "The slab is bare and stoichiometric. A learned potential (PET-OMat) chose its cut and starting positions, from which r²SCAN+rVV10 relaxed it, with its middle held. A reconstruction may have been missed.", "The remaining notes are on the crystal's structure and ground state.", "r²SCAN binds monovalent Cu in halides too weakly against divalent Cu and the metal, by 0.3 to 0.5 eV for each Cu atom in our tests against measurement. So it makes the real CuCl, CuBr and CuI unstable, and halides with less Cu too stable.", "r²SCAN+rVV10 puts Cu's and Ag's filled d levels too high, so such a compound's gap is typically 0.6 to 1.1 eV too narrow, and can close."], "values": {"surface_energy_J_per_m2": 0.16, "ionisation_energy_eV": 4.45, "electron_affinity_eV": 1.5, "ionisation_energy_hse06_eV": 5.34, "electron_affinity_hse06_eV": 1.07, "gap_at_face_eV": 2.94, "tensile_surface_stress_averaged_over_directions_N_per_m": 0.0, "outer_atoms_move_out_from_slab_middle_A": {"H": -0.01}}, "structure": {"cell": {"a": 8.479, "b": 3.805, "c": 11.948}, "sites": [["Cu", "4c", 0.1189, 0.25, 0.0618], ["C", "4c", 0.1307, 0.25, 0.3564], ["C", "4c", 0.4653, 0.25, 0.1171], ["N", "4c", 0.3329, 0.25, 0.094], ["H", "4c", 0.2009, 0.25, 0.4331], ["H", "8d", 0.1606, 0.0195, 0.3067], ["Cl", "4c", 0.0231, 0.25, 0.874]], "relaxed_in": "r²SCAN+rVV10", "starting_structure": "a measured one from the Crystallography Open Database", "slab": {"atoms": 64, "thickness_A": 23.9, "surface_cell": {"a": 3.81, "b": 8.48, "gamma": 90.0}}}, "ground_state": {"method": "r²SCAN+rVV10", "program": "dft", "energy_above_hull_meV_per_atom": 254, "magnetic_order": "none"}, "notes_on_the_results": {"notes": ["Another cut of this face gives 0.23 J/m².", "The remaining notes are on the crystal's structure and ground state.", "Its volume ends 8% smaller than in the measured structure from which it began. The calculation leaves out thermal and zero-point expansion."]}, "run_times": {"this_property": ["The learned potential PET-OMat, first guess at the structure, which DFT may not use (32 atoms): 11 s on 4 vCPUs (Intel Xeon).", "The learned potential PET-OMat, screening and relaxations of candidate slabs, 3 runs (at most 128 atoms): from 2.5 min (1 face) to 17 min (12 faces) on 16 vCPUs (Intel Xeon), summing to 26 min.", "r²SCAN+rVV10 relaxation in a fixed cell, 7 runs (cell with vacuum): from 15 s (32 atoms, 10 k-points, 6 steps) to 5.6 min (192 atoms, 4 k-points, 14 steps) on 16 vCPUs, summing to 11 min.", "r²SCAN+rVV10 single point, 8 runs: from 7 s (64 atoms, 18 k-points, cell with vacuum) to 2.2 min (192 atoms, 6 k-points, cell with vacuum) on 16 vCPUs, summing to 5.1 min.", "r²SCAN+rVV10 single point, 4 runs (32 atoms): from 19 s (8 k-points, cell with vacuum) to 33 s (42 k-points) on 4 vCPUs (Intel Xeon), summing to 1.8 min.", "r²SCAN+rVV10 single point with band energies, 3 runs (cell with vacuum): from 44 s (64 atoms, 18 k-points, bands at 26 k-points) to 3.2 min (192 atoms, 6 k-points, bands at 14 k-points) on 16 vCPUs (Intel Xeon), summing to 5.1 min.", "r²SCAN+rVV10 single point with band energies, 2 runs (32 atoms, bands at 1 k-point): 14 s (24 k-points) and 15 s (30 k-points) on 4 vCPUs (Intel Xeon).", "HSE06 single point with band energies (32 atoms, 30 k-points, bands at 3 k-points): 55 s on 16 vCPUs (Intel Xeon).", "HSE06 single point, 2 runs (32 atoms, 8 k-points, cell with vacuum): 47 to 64 s each on 16 vCPUs (Intel Xeon).", "Together these used 14 vCPU-hours.", "These runs were for 4 cuts of its faces together."]}}